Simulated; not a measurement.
{"formula": "Ca2NiPt3As4", "space_group": "P-4m2", "property": "electric field gradients and quadrupole couplings", "method": {"name": "r²SCAN", "program": "our DFT code", "known_error": "In our tests on 74 crystals, 83 quadrupole couplings of various elements lay typically 10% from the measured ones, and within 25% four times in five, though small ones can be far off."}, "notes": ["The gradients are for atoms at rest. Vzz is the tensor's principal value of largest size. A coupling is the size of eQVzz/h, for the isotope's tabulated quadrupole moment Q (Stone, IAEA, INDC(NDS)-0833, 2021). A site's number counts its element's sites in the structure's order.", "Spin–orbit coupling is left out, which can move the gradients at and beside Pt. In our tests it moved some heavy elements' by next to nothing, and Bi's in Bi₂Se₃ by over half.", "The gradient at Ni is less sure than the known error says. In our repeats of gradients over 0.3 × 10²¹ V/m² that passed our other checks, our DFT code's and VASP's sizes differed by over a quarter at 17 of 48 sites of Ni and 12 of 44 of Ir, against 4% of all others."], "caution": "Some of these results are doubtful; see the notes after them.", "structure": {"cell": {"a": 4.307, "c": 10.043}, "sites": [["Ca", "2g", 0, 0.5, 0.2436], ["Ni", "1a", 0, 0, 0], ["Pt", "1b", 0.5, 0.5, 0], ["Pt", "2g", 0, 0.5, 0.6297], ["As", "1c", 0.5, 0.5, 0.5], ["As", "1d", 0, 0, 0.5], ["As", "2g", 0, 0.5, 0.8732]], "relaxed_in": "r²SCAN", "starting_structure": "a calculated one from the Alexandria database"}, "values": {"sites": {"Ca": {"Vzz_1e21_V_per_m2": 0.54, "asymmetry": 0.51, "isotope": "43Ca", "quadrupole_coupling_size_MHz": 0.535, "highest_NQR_line_MHz": 0.112}, "Ni": {"Vzz_1e21_V_per_m2": -0.36, "asymmetry": 0.0, "isotope": "61Ni", "quadrupole_coupling_size_MHz": 1.43, "highest_NQR_line_MHz": 0.713}, "Pt1": {"Vzz_1e21_V_per_m2": null}, "Pt2": {"Vzz_1e21_V_per_m2": null}, "As1": {"Vzz_1e21_V_per_m2": -7.11, "asymmetry": 0.0, "Vzz_axis": "along c", "isotope": "75As", "quadrupole_coupling_size_MHz": 53.5, "highest_NQR_line_MHz": 26.7}, "As2": {"Vzz_1e21_V_per_m2": -7.35, "asymmetry": 0.0, "Vzz_axis": "along c", "isotope": "75As", "quadrupole_coupling_size_MHz": 55.3, "highest_NQR_line_MHz": 27.6}, "As3": {"Vzz_1e21_V_per_m2": -3.41, "asymmetry": 0.34, "Vzz_axis": "at right angles to c", "isotope": "75As", "quadrupole_coupling_size_MHz": 25.6, "highest_NQR_line_MHz": 13.1}}}, "ground_state": {"method": "r²SCAN", "program": "our DFT code", "energy_above_hull_meV_per_atom": 127, "magnetic_order": "none"}, "notes_on_the_results": {"notes": ["In 10²¹ V/m², Vzz comes out as −1.92 (asymmetry 0.00) at Pt1 and −6.41 (asymmetry 0.10) at Pt2. That isn't given as a value, since it's what is left of large parts that cancel, on which our codes have disagreed.", "By Löwdin's projections, As1's p orbital along the axis of Vzz holds 1.29 electrons, and the two across it 1.11 each on average; As2's p orbital along the axis of Vzz holds 1.29 electrons, and the two across it 1.11 each on average; As3's p orbital along the axis of Vzz holds 1.33 electrons, and the two across it 1.25 each on average. These counts move charge from anions to cations, so they compare only between sites with like neighbours, and to about 0.03 electron. In our tests an imbalance of under 0.2 electron followed the gradient poorly.", "At Ca and Ni, a coarser mesh of k-points may change the gradient by up to a quarter, or by 0.04 × 10²¹ V/m² where it is small."]}, "run_times": {"this_property": ["Our DFT code, r²SCAN single point with electric field gradients (10 atoms, 2,250 k-points): 58 s on 16 vCPUs (Intel Xeon).", "Our DFT code, r²SCAN single point with electric field gradients (10 atoms, 968 k-points): 86 s on 4 vCPUs (Intel Xeon).", "Our DFT code, r²SCAN single point (10 atoms, 486 k-points): 83 s on 4 vCPUs (Intel Xeon).", "Together these used 27 vCPU-minutes."]}}